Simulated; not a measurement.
{"formula": "Ni2ZrTe3", "space_group": "P2_1/m", "property": "plasma frequency and Fermi velocity", "method": {"name": "r²SCAN+rVV10", "program": "The DFT code and BoltzTraP2 26.3.1", "known_error": "In our tests on 28 metals, its plasma frequencies missed the measured ones by 13% in the median and were mostly too high, most of all in the magnets Fe and FeSn, at 1.7 and 2.6 times the measured."}, "notes": ["BoltzTraP2 interpolated the bands from 540 irreducible k-points. The sums over the Fermi surface are at 300 K, without spin–orbit coupling. The plasma frequency is Drude's, unscreened. All electrons are taken to have one mean free path λ, which isn't calculated. Correlations that make electrons heavier are left out.", "These are the figures of the magnetic order that is given, and can change much with that order."], "caution": "The crystal's structure or ground state is in some doubt; see the notes after the results.", "values": {"plasma_frequency_eV": 2.22, "rms_fermi_velocity_1e5_m_per_s": 2.56, "resistivity_times_mean_free_path_1e-16_ohm_m2": 28.9, "lowest_plasma_frequency_eV": 1.13, "highest_plasma_frequency_eV": 3.18, "resistivity_times_mean_free_path_along_best_axis_1e-16_ohm_m2": 14.8, "resistivity_times_mean_free_path_along_worst_axis_1e-16_ohm_m2": 89.1, "spin_polarisation_of_current_percent": 10}, "structure": {"cell": {"a": 7.423, "b": 3.895, "c": 10.276, "beta": 104.68}, "sites": [["Ni", "2e", 0.0408, 0.25, 0.4294], ["Ni", "2e", 0.5882, 0.25, 0.0892], ["Zr", "2e", 0.2086, 0.25, 0.6973], ["Te", "2e", 0.5873, 0.25, 0.845], ["Te", "2e", 0.7359, 0.25, 0.5135], ["Te", "2e", 0.9506, 0.25, 0.1648]], "relaxed_in": "r²SCAN+rVV10", "starting_structure": "a calculated one, made by putting other elements into a structure from the Materials Project or the Crystallography Open Database and relaxing it with the learned potential PET-OMat"}, "ground_state": {"method": "r²SCAN+rVV10", "program": "dft", "energy_above_hull_meV_per_atom": 22, "magnetic_order": "ferromagnetic", "kind_of_order_is_decided_in_this_method": false}, "notes_on_the_results": {"notes": ["The plasma frequency is 3.18 eV along b, 1.85 at 3° from a and 1.13 at 3° from the normal to the ab plane, with a root mean square of 2.22.", "The resistivity times λ is 14.8 × 10⁻¹⁶ Ω m² along b, 40.4 along a and 89.1 normal to the ab plane, with a harmonic mean of 28.9.", "The mean plasma frequency is 1.65 eV for the majority spin and 1.49 eV for the minority spin, which add in squares. In these sums the two spins have 0.18 and 0.51 states per eV and atom, with root-mean-square velocities of 3.71 and 2.00 × 10⁵ m/s. With one relaxation time, the current's spin polarisation is 10%, in favour of the majority spin.", "The remaining notes are on the crystal's structure and ground state.", "The magnetic order is undecided, since the lowest states are too close to rank with confidence. DFT often gives a metal weak moments that the real one lacks, so this one's may not be real."]}, "run_times": {"this_property": ["r²SCAN+rVV10 single point with band energies, 5 runs (12 atoms, 336 k-points, spin-polarised): from 39 s (bands at 84 k-points) to 80 s (bands at 540 k-points) on 16 vCPUs (AMD EPYC), summing to 5.2 min.", "BoltzTraP2, band interpolation and Boltzmann transport, 3 runs (12 atoms, 15 bands): from 4 s (84 irreducible k-points) to 6 s (540 irreducible k-points) on 4 vCPUs (AMD EPYC), summing to 14 s.", "Together these used 84 vCPU-minutes."]}}